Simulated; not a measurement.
{"material": "amorphous Si₀.₈Al₀.₂O₁.₉ on monolayer MoTe₂", "family": "amorphous insulators on monolayer channels", "design": {"channel": "MoTe2", "host": "Si", "guest": "Al", "share": 0.2, "nitrogen": 0}, "what": "one periodic stack of amorphous Si₀.₈Al₀.₂O₁.₉ and monolayer MoTe₂, with two interfaces", "formula": "Al12Mo12H8O118Si48Te24", "method": "A stack is periodic, with one perfect trigonal prismatic sheet of 12 formula units between the two faces of a film of the insulator. The film was melted and quenched alone by the learned potential PET-MAD, with every mass set to 25 u, and four hydrogens on each face, which extra anions balance (two H₂O in an oxide). Restraints kept it within 21 Å, the anions apart, and each hydrogen on an anion near its face. That potential, with D3's dispersion, laid the sheet on the film and set the stack's height. Then r²SCAN+rVV10 relaxed its atoms for up to about eight steps at Γ, and r²SCAN at one other k-point lined up the sheet and the film's middle by the potentials at their atoms. The insulator's edges are medians over 6 cells of the glass alone, which PET-MAD quenched and r²SCAN relaxed. They are from PBE0 with 1/ε∞ of exact exchange, in one snapshot of PET-MAD's zero-point and 300 K vibrations. The sheet is cut from the 2H crystal, as r²SCAN+rVV10 relaxes that. Its edges are the free sheet's in HSE06, each moved as spin–orbit coupling moves r²SCAN's. The code is our DFT code, but for the crystal, the spin–orbit shifts and the glass's ε∞, which are VASP's.", "check_against_measurements": {"summary": "This method failed its check, against 20 barriers for holes by photoemission on MoS₂ and WS₂ of one or more layers. A change of insulator was 1.31 eV off (root mean square), where 0.5 was allowed and predicting no change gives 1.28. The values were 1.0 eV off, and the worst, one each of TiO₂ and ZnO, 2.5 eV. Three changes of channel on silica were 0.95 eV off, against 0.57. Six conduction edges by internal photoemission were from 0.4 eV too low to 1.4 eV too high. These figures are from before hydrogen was tethered to the anions in the melt. The channel's gap, which the barrier for electrons subtracts, is unchecked, as are the density, the permittivity and the bonds.", "properties": {}}, "caveats": ["The barriers rest on the dipoles of the film's faces, which the potential and the assumed amount of hydrogen set, and the standard errors leave that out. The potential feels no long-range field, and nothing keeps a film unpolarised. So a stack's barriers are for the film's middle, between faces whose own can differ by 2 eV. An insulator that is grown on a sheet may meet it quite differently, and its screening of the sheet's gap isn't included.", "A stack has a gap if r²SCAN gives it over 0.3 eV at its one k-point. The others are averaged in, and the mean is unsound if they are the majority.", "By our own rule, a cell is partly crystallised if its cations' strongest Bragg peak is over half a perfect crystal's. Glassy ones have 0.15 to 0.4 of it, and some lie between.", "The hybrid's gaps of these glasses can miss those of real films by about 2 eV either way. Silica's is 9.9 eV against a measured 8.9 (Afanas'ev and Stesmans, 2000).", "The quick quench leaves defects in some films, such as molecules of water, or silicon with under four anions."], "against_photoemission": "This very pair wasn't compared. In the check's SiO₂ on multilayer MoTe₂, the insulator's conduction edge over the channel's valence edge is 0.28 eV below one group's measured value. This design may miss by another amount.", "this_stack": {"electron_barrier_ev": 1.706, "hole_barrier_ev": 5.899, "r2scan_gap_at_one_k_point_ev": 1.503}, "mean_of_all_stacks": {"electron_barrier_ev": 2.164, "hole_barrier_ev": 5.44, "percent_with_a_gap": 100.0}, "partly_crystallised": false, "strongest_bragg_peak_of_the_cations": 0.175, "closest_pair_across_without_hydrogen": {"atoms": "Te–Si", "angstrom": 2.83}, "hydrogens_on_no_anion": 0, "oxygens_with_two_or_more_hydrogens": 0, "silicons_with_under_four_anions": 1, "quench_ps": 13.8, "structure_from_learned_potential": {"lattice_angstrom": [[12.271, 0.0, 0.0], [-6.135, 10.627, 0.0], [0.0, 0.0, 29.228]], "sites_fractional": [["Mo", 0.1654, 0.6906, 0.065], ["Te", 0.8329, 0.3574, 0.0033], ["Te", 0.8326, 0.3555, 0.1265], ["Mo", 0.332, 0.0225, 0.0645], ["Te", 0.9982, 0.6876, 0.0035], ["Te", 0.9988, 0.6902, 0.1268], ["Mo", 0.1648, 0.1885, 0.0646], ["Te", 0.8325, 0.8559, 0.0023], ["Te", 0.8318, 0.8564, 0.126], ["Mo", 0.3319, 0.5224, 0.0637], ["Te", 0.9991, 0.1889, 0.0032], ["Te", 0.9981, 0.1881, 0.1262], ["Mo", 0.4992, 0.8581, 0.0634], ["Te", 0.1642, 0.524, 0.0037], ["Te", 0.1655, 0.5226, 0.1254], ["Mo", 0.4997, 0.3565, 0.0652], ["Te", 0.1648, 0.0217, 0.0031], ["Te", 0.1627, 0.02, 0.1252], ["Mo", 0.6666, 0.6903, 0.064], ["Te", 0.3338, 0.3541, 0.0037], ["Te", 0.3309, 0.3566, 0.1254], ["Mo", 0.8323, 0.0223, 0.0642], ["Te", 0.4995, 0.6897, 0.0024], ["Te", 0.4984, 0.6913, 0.1239], ["Mo", 0.6668, 0.1899, 0.0644], ["Te", 0.3309, 0.8562, 0.0026], ["Te", 0.3335, 0.8571, 0.1262], ["Mo", 0.8321, 0.5233, 0.0656], ["Te", 0.4993, 0.19, 0.0034], ["Te", 0.5006, 0.1892, 0.1257], ["Mo", 0.9967, 0.854, 0.0642], ["Te", 0.6663, 0.5221, 0.0032], ["Te", 0.6645, 0.5243, 0.1264], ["Mo", 0.9985, 0.3554, 0.0647], ["Te", 0.6668, 0.024, 0.0024], ["Te", 0.6658, 0.0226, 0.1257], ["O", 0.6257, 0.4665, 0.2472], ["Si", 0.1604, 0.7119, 0.8058], ["O", 0.0502, 0.8157, 0.5551], ["Si", 0.3273, 0.0015, 0.7979], ["O", 0.6377, 0.0385, 0.3895], ["O", 0.3415, 0.2566, 0.6087], ["Si", 0.6891, 0.1165, 0.7733], ["O", 0.3914, 0.741, 0.7396], ["O", 0.7401, 0.4991, 0.7174], ["O", 0.8072, 0.9305, 0.8471], ["O", 0.4256, 0.8285, 0.3949], ["Si", 0.5107, 0.6496, 0.8326], ["Si", 0.2328, 0.3516, 0.4032], ["O", 0.5946, 0.9451, 0.3015], ["O", 0.9569, 0.2257, 0.5371], ["Si", 0.6704, 0.5778, 0.7043], ["O", 0.5349, 0.5114, 0.7287], ["O", 0.9135, 0.9936, 0.4168], ["Si", 0.4608, 0.8796, 0.2745], ["O", 0.1548, 0.4161, 0.4206], ["O", 0.4048, 0.5206, 0.8035], ["Si", 0.3182, 0.1175, 0.6167], ["O", 0.7332, 0.5567, 0.5688], ["O", 0.7652, 0.748, 0.4153], ["O", 0.4963, 0.3251, 0.7965], ["O", 0.9485, 0.9901, 0.543], ["Al", 0.8769, 0.0907, 0.841], ["O", 0.8016, 0.1475, 0.8092], ["O", 0.6398, 0.3138, 0.8598], ["O", 0.7534, 0.4269, 0.6347], ["Si", 0.849, 0.4605, 0.3497], ["O", 0.4221, 0.0168, 0.3464], ["O", 0.0511, 0.1877, 0.7308], ["O", 0.6496, 0.8755, 0.4396], ["O", 0.4421, 0.9904, 0.2531], ["Al", 0.4171, 0.6191, 0.601], ["Al", 0.2393, 0.4975, 0.8009], ["O", 0.3178, 0.011, 0.7428], ["Si", 0.0435, 0.0685, 0.3861], ["O", 0.3039, 0.1165, 0.2905], ["O", 0.2202, 0.0243, 0.821], ["O", 0.7899, 0.3776, 0.3966], ["O", 0.7893, 0.2554, 0.249], ["O", 0.9627, 0.5934, 0.6796], ["Al", 0.92, 0.8339, 0.5448], ["O", 0.0127, 0.0927, 0.3346], ["O", 0.0739, 0.7385, 0.8411], ["O", 0.3505, 0.6611, 0.5567], ["O", 0.7186, 0.1609, 0.5434], ["O", 0.1098, 0.0104, 0.7375], ["O", 0.5591, 0.6362, 0.5826], ["O", 0.9794, 0.1883, 0.8819], ["O", 0.4638, 0.7748, 0.2405], ["Si", 0.9973, 0.1209, 0.2817], ["Si", 0.1705, 0.9083, 0.4063], ["O", 0.8528, 0.4195, 0.5566], ["O", 0.6499, 0.705, 0.8102], ["Al", 0.2289, 0.3009, 0.6087], ["Si", 0.9888, 0.6489, 0.4196], ["O", 0.264, 0.2743, 0.7538], ["O", 0.9461, 0.6035, 0.3673], ["O", 0.2758, 0.855, 0.5972], ["Si", 0.7398, 0.4282, 0.5801], ["Si", 0.201, 0.893, 0.5591], ["O", 0.8207, 0.7413, 0.5015], ["Si", 0.7943, 0.408, 0.4499], ["O", 0.7077, 0.1647, 0.636], ["O", 0.492, 0.9673, 0.4661], ["Si", 0.4153, 0.9437, 0.6193], ["O", 0.3316, 0.5427, 0.2125], ["O", 0.8345, 0.3499, 0.7005], ["O", 0.1879, 0.3757, 0.9201], ["Si", 0.8246, 0.4685, 0.6829], ["O", 0.113, 0.1311, 0.2517], ["Si", 0.6812, 0.633, 0.5982], ["O", 0.1888, 0.1797, 0.8816], ["O", 0.6561, 0.582, 0.6498], ["O", 0.3194, 0.1825, 0.205], ["O", 0.8211, 0.6972, 0.2155], ["O", 0.2032, 0.6672, 0.6818], ["Si", 0.454, 0.4546, 0.4729], ["O", 0.5414, 0.9656, 0.591], ["Si", 0.0964, 0.6924, 0.7012], ["Si", 0.7509, 0.6581, 0.4585], ["O", 0.3467, 0.7942, 0.3102], ["Si", 0.1295, 0.2777, 0.8776], ["O", 0.1282, 0.8359, 0.69], ["O", 0.8003, 0.1495, 0.3287], ["O", 0.1972, 0.608, 0.818], ["O", 0.8027, 0.7854, 0.5949], ["O", 0.0932, 0.6873, 0.757], ["O", 0.838, 0.5713, 0.4482], ["Al", 0.0109, 0.1467, 0.6656], ["Si", 0.5433, 0.2812, 0.5117], ["O", 0.7383, 0.4647, 0.3221], ["Si", 0.1291, 0.0515, 0.8527], ["O", 0.4273, 0.5723, 0.2952], ["O", 0.3997, 0.6526, 0.6561], ["O", 0.0454, 0.7944, 0.4324], ["O", 0.4537, 0.1334, 0.504], ["O", 0.2944, 0.9988, 0.4366], ["O", 0.7729, 0.7255, 0.717], ["O", 0.8673, 0.0104, 0.2593], ["O", 0.5634, 0.2476, 0.2881], ["O", 0.2745, 0.8959, 0.5127], ["O", 0.3826, 0.5144, 0.5], ["O", 0.8769, 0.6865, 0.8943], ["O", 0.9931, 0.2519, 0.277], ["Si", 0.8731, 0.2649, 0.2933], ["Si", 0.7885, 0.863, 0.7076], ["Si", 0.1846, 0.3303, 0.721], ["O", 0.4594, 0.3465, 0.5027], ["O", 0.894, 0.789, 0.8113], ["Si", 0.692, 0.0108, 0.3425], ["O", 0.1157, 0.9885, 0.3825], ["O", 0.2815, 0.446, 0.582], ["Al", 0.4331, 0.0934, 0.295], ["Si", 0.1233, 0.1311, 0.7622], ["O", 0.4519, 0.1019, 0.823], ["Si", 0.6837, 0.0845, 0.5896], ["O", 0.4302, 0.0843, 0.6249], ["O", 0.204, 0.4543, 0.7427], ["O", 0.1403, 0.2008, 0.4097], ["Si", 0.9478, 0.1091, 0.5637], ["O", 0.4647, 0.7494, 0.8308], ["Si", 0.352, 0.8683, 0.357], ["O", 0.6037, 0.314, 0.5624], ["Si", 0.3567, 0.7336, 0.6861], ["O", 0.5004, 0.592, 0.8838], ["O", 0.6541, 0.2293, 0.7773], ["O", 0.3685, 0.3942, 0.4279], ["O", 0.0612, 0.1654, 0.6045], ["Si", 0.6823, 0.6034, 0.2249], ["Si", 0.5633, 0.2481, 0.8128], ["O", 0.7978, 0.0321, 0.5923], ["Si", 0.2636, 0.1888, 0.2557], ["Si", 0.6035, 0.3915, 0.2965], ["O", 0.275, 0.3848, 0.3498], ["Si", 0.7874, 0.8322, 0.8072], ["O", 0.041, 0.9211, 0.8787], ["O", 0.0639, 0.5877, 0.4401], ["O", 0.2091, 0.8262, 0.3734], ["O", 0.3026, 0.854, 0.8057], ["Si", 0.9706, 0.7795, 0.8552], ["O", 0.604, 0.5538, 0.4621], ["O", 0.2379, 0.0736, 0.6651], ["O", 0.2337, 0.0349, 0.574], ["O", 0.663, 0.3377, 0.4757], ["Si", 0.7668, 0.8823, 0.4084], ["Si", 0.3805, 0.9978, 0.4789], ["O", 0.1461, 0.4759, 0.5115], ["O", 0.8958, 0.3695, 0.4728], ["Al", 0.446, 0.8337, 0.7872], ["O", 0.1677, 0.3562, 0.8307], ["Si", 0.5502, 0.9249, 0.4243], ["Al", 0.0779, 0.4621, 0.4584], ["O", 0.1864, 0.3047, 0.6676], ["O", 0.5814, 0.6501, 0.2253], ["Si", 0.2027, 0.9783, 0.707], ["O", 0.5672, 0.9827, 0.7828], ["O", 0.5024, 0.4141, 0.3252], ["O", 0.9142, 0.3966, 0.3207], ["Si", 0.4494, 0.6369, 0.245], ["O", 0.8064, 0.9144, 0.7596], ["Si", 0.8009, 0.214, 0.6804], ["O", 0.3197, 0.3392, 0.266], ["O", 0.4154, 0.8786, 0.6673], ["O", 0.928, 0.2224, 0.6633], ["O", 0.7378, 0.9099, 0.3566], ["O", 0.9093, 0.9732, 0.6715], ["Al", 0.4423, 0.4141, 0.7715], ["Si", 0.3814, 0.4279, 0.3111], ["O", 0.737, 0.115, 0.7217], ["Al", 0.8619, 0.2966, 0.5301], ["Al", 0.7857, 0.9025, 0.6248], ["O", 0.054, 0.0885, 0.8116], ["O", 0.6823, 0.846, 0.6709], ["Si", 0.2816, 0.5251, 0.533], ["H", 0.8568, 0.9277, 0.2564], ["H", 0.2917, 0.4563, 0.2229], ["H", 0.7075, 0.2457, 0.256], ["H", 0.3483, 0.1225, 0.2053], ["H", 0.5357, 0.6513, 0.9087], ["H", 0.701, 0.29, 0.868], ["H", 0.8198, 0.6, 0.8863], ["H", 0.2714, 0.4457, 0.9148]]}, "structure_after_r2scan": {"lattice_angstrom": [[12.271, 0.0, 0.0], [-6.135, 10.627, 0.0], [0.0, 0.0, 29.228]], "sites_fractional": [["Mo", 0.1642, 0.7122, 0.064], ["Te", 0.8314, 0.3785, 0.0016], ["Te", 0.831, 0.3749, 0.1264], ["Mo", 0.3291, 0.0413, 0.0637], ["Te", 0.996, 0.7082, 0.0028], ["Te", 0.9978, 0.7109, 0.1266], ["Mo", 0.1629, 0.2096, 0.0642], ["Te", 0.8281, 0.8753, 0.0014], ["Te", 0.8296, 0.8778, 0.1268], ["Mo", 0.3292, 0.5426, 0.0634], ["Te", 0.9958, 0.2083, 0.0029], ["Te", 0.9954, 0.209, 0.1256], ["Mo", 0.495, 0.8791, 0.0625], ["Te", 0.1624, 0.5446, 0.0026], ["Te", 0.1621, 0.543, 0.1248], ["Mo", 0.4954, 0.3746, 0.0653], ["Te", 0.1608, 0.0413, 0.0028], ["Te", 0.1582, 0.0384, 0.1243], ["Mo", 0.6645, 0.7134, 0.0645], ["Te", 0.3329, 0.3754, 0.0039], ["Te", 0.328, 0.3769, 0.126], ["Mo", 0.8292, 0.0409, 0.0637], ["Te", 0.497, 0.7104, 0.0023], ["Te", 0.4942, 0.7132, 0.1238], ["Mo", 0.6669, 0.2116, 0.0631], ["Te", 0.328, 0.877, 0.0012], ["Te", 0.3304, 0.8771, 0.1259], ["Mo", 0.8323, 0.5423, 0.0651], ["Te", 0.4967, 0.2101, 0.0028], ["Te", 0.4999, 0.2075, 0.1246], ["Mo", 0.9911, 0.8725, 0.0636], ["Te", 0.6639, 0.5431, 0.0045], ["Te", 0.6628, 0.5438, 0.1252], ["Mo", 0.9949, 0.3758, 0.0635], ["Te", 0.665, 0.0445, 0.0015], ["Te", 0.6629, 0.0429, 0.125], ["O", 0.6309, 0.4633, 0.2446], ["Si", 0.1577, 0.7067, 0.8065], ["O", 0.0524, 0.8119, 0.556], ["Si", 0.3276, 0.9968, 0.7996], ["O", 0.642, 0.0374, 0.3906], ["O", 0.3449, 0.2536, 0.609], ["Si", 0.6812, 0.1102, 0.7723], ["O", 0.3878, 0.7342, 0.7398], ["O", 0.7393, 0.4923, 0.7171], ["O", 0.8004, 0.9253, 0.8468], ["O", 0.4288, 0.8282, 0.3951], ["Si", 0.511, 0.6458, 0.8331], ["Si", 0.2365, 0.3478, 0.4032], ["O", 0.6002, 0.9494, 0.3024], ["O", 0.9588, 0.2215, 0.5376], ["Si", 0.6697, 0.5712, 0.7044], ["O", 0.5344, 0.5053, 0.7289], ["O", 0.917, 0.9906, 0.4171], ["Si", 0.4681, 0.8794, 0.2741], ["O", 0.1587, 0.4126, 0.4212], ["O", 0.4034, 0.5164, 0.8038], ["Si", 0.3224, 0.1147, 0.6172], ["O", 0.7335, 0.5508, 0.5688], ["O", 0.7683, 0.7453, 0.4154], ["O", 0.4937, 0.3187, 0.7964], ["O", 0.9489, 0.9843, 0.5442], ["Al", 0.8611, 0.0844, 0.8442], ["O", 0.7878, 0.1384, 0.8102], ["O", 0.6401, 0.3135, 0.859], ["O", 0.7565, 0.4229, 0.6345], ["Si", 0.8511, 0.458, 0.3485], ["O", 0.4249, 0.0167, 0.3464], ["O", 0.0521, 0.1836, 0.7311], ["O", 0.653, 0.8729, 0.4402], ["O", 0.4471, 0.989, 0.2533], ["Al", 0.4166, 0.6127, 0.6015], ["Al", 0.2367, 0.491, 0.8009], ["O", 0.3188, 0.0064, 0.7443], ["Si", 0.0467, 0.0657, 0.3858], ["O", 0.3083, 0.1159, 0.2898], ["O", 0.2217, 0.0209, 0.8224], ["O", 0.7918, 0.3759, 0.396], ["O", 0.7907, 0.2474, 0.2507], ["O", 0.9629, 0.5924, 0.68], ["Al", 0.9215, 0.8282, 0.5451], ["O", 0.0167, 0.0903, 0.3348], ["O", 0.0693, 0.7325, 0.8407], ["O", 0.3508, 0.6562, 0.5576], ["O", 0.7206, 0.1565, 0.5431], ["O", 0.1115, 0.0078, 0.7369], ["O", 0.5595, 0.6313, 0.5832], ["O", 0.9744, 0.1861, 0.88], ["O", 0.4756, 0.7754, 0.2417], ["Si", 0.9999, 0.116, 0.2813], ["Si", 0.174, 0.9049, 0.4057], ["O", 0.8545, 0.4144, 0.5564], ["O", 0.6476, 0.7013, 0.808], ["Al", 0.2307, 0.2961, 0.6092], ["Si", 0.9916, 0.6458, 0.4188], ["O", 0.2652, 0.2699, 0.7541], ["O", 0.9482, 0.601, 0.3668], ["O", 0.2786, 0.8518, 0.5976], ["Si", 0.7414, 0.423, 0.58], ["Si", 0.2036, 0.8896, 0.5596], ["O", 0.8238, 0.7368, 0.5016], ["Si", 0.7969, 0.4052, 0.4491], ["O", 0.7113, 0.1633, 0.6355], ["O", 0.495, 0.9632, 0.4669], ["Si", 0.4181, 0.9399, 0.6196], ["O", 0.3065, 0.5484, 0.2184], ["O", 0.8396, 0.3478, 0.6999], ["O", 0.1828, 0.3819, 0.9142], ["Si", 0.8266, 0.4651, 0.6829], ["O", 0.1149, 0.1251, 0.2517], ["Si", 0.6814, 0.6269, 0.5983], ["O", 0.1846, 0.177, 0.8814], ["O", 0.6555, 0.5744, 0.6498], ["O", 0.3248, 0.1902, 0.2046], ["O", 0.8054, 0.7093, 0.2188], ["O", 0.203, 0.6643, 0.681], ["Si", 0.4571, 0.4518, 0.4735], ["O", 0.5447, 0.9613, 0.5916], ["Si", 0.0975, 0.6908, 0.7012], ["Si", 0.7539, 0.6549, 0.4582], ["O", 0.3539, 0.7942, 0.3101], ["Si", 0.1249, 0.2742, 0.8756], ["O", 0.1313, 0.8346, 0.6895], ["O", 0.8089, 0.1499, 0.3314], ["O", 0.1944, 0.6019, 0.8173], ["O", 0.8031, 0.7788, 0.5949], ["O", 0.0947, 0.6859, 0.7568], ["O", 0.8399, 0.5684, 0.4478], ["Al", 0.0129, 0.1406, 0.6663], ["Si", 0.5465, 0.278, 0.5115], ["O", 0.7415, 0.463, 0.3211], ["Si", 0.1278, 0.0473, 0.8535], ["O", 0.4297, 0.5712, 0.2958], ["O", 0.3993, 0.6469, 0.6566], ["O", 0.0497, 0.7908, 0.4324], ["O", 0.4564, 0.1306, 0.5036], ["O", 0.297, 0.9942, 0.4368], ["O", 0.7726, 0.7193, 0.7163], ["O", 0.868, 0.0057, 0.2609], ["O", 0.5685, 0.2464, 0.2874], ["O", 0.278, 0.894, 0.5134], ["O", 0.3867, 0.5122, 0.5011], ["O", 0.8706, 0.6818, 0.8934], ["O", 0.9974, 0.2483, 0.2777], ["Si", 0.8779, 0.2616, 0.2941], ["Si", 0.789, 0.8572, 0.7073], ["Si", 0.1859, 0.3253, 0.7214], ["O", 0.4637, 0.3449, 0.5039], ["O", 0.8929, 0.7874, 0.8111], ["Si", 0.6976, 0.0111, 0.3432], ["O", 0.1188, 0.9853, 0.3828], ["O", 0.2825, 0.4409, 0.5824], ["Al", 0.4373, 0.0929, 0.294], ["Si", 0.1241, 0.1267, 0.763], ["O", 0.453, 0.0964, 0.8248], ["Si", 0.686, 0.0812, 0.5895], ["O", 0.4344, 0.0811, 0.6248], ["O", 0.2067, 0.4515, 0.7417], ["O", 0.1435, 0.1972, 0.4103], ["Si", 0.9496, 0.1049, 0.5641], ["O", 0.464, 0.7451, 0.8313], ["Si", 0.3571, 0.8684, 0.3562], ["O", 0.6057, 0.3081, 0.5626], ["Si", 0.3559, 0.7284, 0.6863], ["O", 0.5085, 0.5885, 0.8829], ["O", 0.6465, 0.223, 0.7753], ["O", 0.3705, 0.3895, 0.4293], ["O", 0.0627, 0.1608, 0.6049], ["Si", 0.6711, 0.596, 0.2197], ["Si", 0.5615, 0.2431, 0.8133], ["O", 0.7994, 0.0282, 0.5924], ["Si", 0.2663, 0.1879, 0.2551], ["Si", 0.608, 0.3913, 0.2938], ["O", 0.2817, 0.3834, 0.3507], ["Si", 0.7854, 0.8285, 0.8071], ["O", 0.0388, 0.9161, 0.8787], ["O", 0.064, 0.5825, 0.4401], ["O", 0.2131, 0.8237, 0.3729], ["O", 0.3006, 0.8481, 0.8068], ["Si", 0.9669, 0.7747, 0.8555], ["O", 0.6068, 0.5514, 0.4627], ["O", 0.2449, 0.0722, 0.666], ["O", 0.236, 0.0312, 0.575], ["O", 0.6665, 0.3358, 0.4758], ["Si", 0.7701, 0.8801, 0.4084], ["Si", 0.3835, 0.9943, 0.4789], ["O", 0.1479, 0.472, 0.5115], ["O", 0.8976, 0.3652, 0.4725], ["Al", 0.4416, 0.8264, 0.7877], ["O", 0.1599, 0.3438, 0.8263], ["Si", 0.5537, 0.9224, 0.4245], ["Al", 0.0801, 0.4579, 0.458], ["O", 0.1882, 0.2982, 0.668], ["O", 0.5502, 0.6152, 0.2187], ["Si", 0.2061, 0.976, 0.7078], ["O", 0.5584, 0.9759, 0.7797], ["O", 0.5071, 0.4133, 0.3234], ["O", 0.9189, 0.3945, 0.321], ["Si", 0.4402, 0.6294, 0.2446], ["O", 0.8056, 0.9099, 0.7589], ["Si", 0.8031, 0.2104, 0.6804], ["O", 0.3175, 0.3364, 0.2668], ["O", 0.4177, 0.874, 0.6675], ["O", 0.9286, 0.2149, 0.6638], ["O", 0.7399, 0.9074, 0.3571], ["O", 0.9106, 0.9671, 0.6712], ["Al", 0.442, 0.4103, 0.7726], ["Si", 0.3852, 0.427, 0.3105], ["O", 0.7359, 0.1118, 0.7215], ["Al", 0.8635, 0.2921, 0.5293], ["Al", 0.7868, 0.8971, 0.6243], ["O", 0.0543, 0.0805, 0.8113], ["O", 0.6837, 0.8415, 0.6703], ["Si", 0.2833, 0.5211, 0.5331], ["H", 0.8594, 0.9265, 0.2512], ["H", 0.2642, 0.4592, 0.2245], ["H", 0.7093, 0.2398, 0.257], ["H", 0.3548, 0.1313, 0.202], ["H", 0.5347, 0.6412, 0.9099], ["H", 0.6822, 0.278, 0.8757], ["H", 0.8234, 0.592, 0.8895], ["H", 0.2617, 0.4017, 0.9287]]}, "definitions": "The barrier for holes is the channel's valence edge less the insulator's, and that for electrons is the insulator's conduction edge less the channel's. By our own rule, the glass's valence edge passes over one filled level for every 20 anions, which in oxides usually puts it 0.2 to 0.7 eV under the highest, and with nitrogen can put it further. Its conduction edge passes over up to as many empty levels that are spread over fewer than ten atoms.", "run_times": ["r²SCAN and HSE06 on the channel in our DFT code, 2 runs (3 to 12 atoms): 17 to 235 s each on 16 vCPUs (AMD EPYC, Intel Xeon).", "melt, quench and vibrations of the glass with PET-MAD, 6 runs (116 atoms): 2,184 to 2,346 s each on 4 vCPUs (AMD EPYC).", "r²SCAN relaxation of the glass in our DFT code, 6 runs (116 atoms): 107 to 225 s each on 16 vCPUs (AMD EPYC, Intel Xeon).", "levels of the glass in our DFT code, once with HSE06 and twice with dielectric-dependent PBE0, 6 runs (116 atoms): 189 to 423 s each on 16 vCPUs (AMD EPYC).", "melt and quench of the film with PET-MAD, 16 runs (186 atoms): 1,170 to 4,324 s each on 4 vCPUs (AMD EPYC, Intel Xeon).", "relaxation of the sheet on the film with PET-MAD and D3, 16 runs (222 atoms): 430 to 1,488 s each on 4 vCPUs (AMD EPYC, Intel Xeon).", "r²SCAN+rVV10 relaxation of the stack in our DFT code, 16 runs (222 atoms): 100 to 202 s each on 16 vCPUs (AMD EPYC, Intel Xeon)."]}